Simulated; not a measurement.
{"formula": "Gd3NbO7", "space_group": "P-1", "property": "lattice thermal conductivity", "of": {"temperature_K": 300}, "method": {"name": "the phonons' Boltzmann equation with three-phonon, four-phonon and isotope scattering but none by spins, and wave-like tunnelling between branches, on forces from r²SCAN", "program": "The DFT code, phono3py 4.13 and FourPhonon 1.3, with our own scripts for the force constants", "known_error": "In our test of r²SCAN near 300 K on 7 crystals with such strongly damped phonons, it was typically a factor of 1.4 from the measured value, and mostly too low. None of those was a metal or a magnet, or held hydrogen."}, "notes": ["The crystal is taken as perfectly ordered, and any mixing of its elements on one kind of site, as in a solid solution, would usually lower the conductivity, and greatly if their masses differ widely.", "The conductivity is a mean over directions, for the perfect lattice as it is at 0 K, whether or not that survives to this temperature.", "The force constants were fitted to the forces in 142 randomly displaced supercells, with Born charges found by perturbation theory with PBEsol, on the crystal as relaxed in that.", "The strongest bonds set the cubic forces' share, which says little of a loosely held atom.", "The carriers' medians are weighted by the heat that each mode carries, and that of the free path needn't be the product of the other two. These medians follow whichever modes still carry the heat, so more scattering can raise them.", "Branches are counted from the lowest at each wavevector.", "The phonons' mesh has 343 wavevectors, and a listed mode's share of the heat is that of all its equivalent wavevectors together. The modes nearest Γ also stand for the longer waves that the mesh misses, so their shares, and those of the lowest frequencies, depend on the mesh. The four-phonon rates are sampled at random, so the lifetime and share of a mode that is scattered mostly that way can be far off.", "Tunnelling between branches is in the conductivity, and is left out of the shares of the heat and of the medians.", "An element's sites are numbered in the order in which the structure lists them.", "The heat capacity and the diffusivity too are the vibrations' alone.", "Wavevectors q are in the reciprocal axes of the conventional cell.", "The remaining notes are on the crystal's structure and ground state.", "In a wide-gap oxide of Ti, V, Nb, Ta, Mo or W, the gap in r²SCAN is typically 0 to 15% below the measured edge of absorption, by our tests.", "r²SCAN can choose the wrong magnetic order, or give one to a crystal that really has none."], "caution": "Some of these results are doubtful; see the notes after them.", "structure": {"cell": {"a": 6.41, "b": 6.522, "c": 7.625, "alpha": 73.17, "beta": 89.82, "gamma": 82.61}, "sites": [["Gd", "2i", 0.2613, 0.4645, 0.383], ["Gd", "2i", 0.2609, 0.4597, 0.8898], ["Gd", "2i", 0.4537, 0.9931, 0.7502], ["Nb", "1a", 0, 0, 0], ["Nb", "1b", 0, 0, 0.5], ["O", "2i", 0.0767, 0.6727, 0.1015], ["O", "2i", 0.0788, 0.6796, 0.5567], ["O", "2i", 0.0811, 0.9644, 0.7598], ["O", "2i", 0.2879, 0.0689, 0.0158], ["O", "2i", 0.2889, 0.0699, 0.4504], ["O", "2i", 0.4421, 0.3496, 0.6645], ["O", "2i", 0.4575, 0.3623, 0.1587]], "relaxed_in": "r²SCAN", "starting_structure": "a calculated one from the Alexandria database"}, "values": {"conductivity_W_per_m_K": 2.4, "conductivity_by_axis_W_per_m_K": {"a": 2.4, "b": 2.4, "c": 2.6}, "principal_conductivities_W_per_m_K": [2.1, 2.5, 2.7], "isotopically_pure_conductivity_W_per_m_K": 2.4, "conductivity_in_100_nm_grains_W_per_m_K": 1.9, "conductivity_by_axis_within_one_100_nm_grain_W_per_m_K": {"a": 1.8, "b": 1.9, "c": 2.2}, "frequency_below_which_heat_is_carried_in_100_nm_grains_cm-1": {"50%": 61, "90%": 332}, "percent_of_heat_by_the_lowest_three_branches_in_100_nm_grains": 56, "lattice_thermal_diffusivity_mm2_per_s": 1.0, "isochoric_heat_capacity_MJ_per_m3_K": 2.43, "heat_carriers": {"median_free_path_nm": 24, "median_speed_km_per_s": 2.8, "median_lifetime_ps": 7.4, "percent_of_heat_capacity_that_carries_half_the_heat": 0.38}, "frequency_below_which_heat_is_carried_cm-1": {"50%": 48, "90%": 244}, "percent_of_heat_by_frequency_cm-1": {"0 to 50": 53, "50 to 100": 22, "100 to 150": 9, "150 to 200": 5, "200 to 250": 2, "250 to 300": 1, "300 to 350": 2, "350 to 400": 1, "400 to 450": 1, "over 450": 5}, "percent_of_heat_by_branch": {"1": 19, "2": 31, "3": 18, "4": 2, "5": 2, "6": 2, "7 to 66": 27}, "modes_that_carry_the_most_heat": [{"branch": 3, "at": "q = (1/7, 0, 0)", "equivalent_wavevectors": 2, "frequency_cm-1": 45, "speed_km_per_s": 5.8, "lifetime_ps": 18, "percent_of_heat": 5.4}, {"branch": 2, "at": "q = (0, 0, 1/7)", "equivalent_wavevectors": 2, "frequency_cm-1": 23, "speed_km_per_s": 3.4, "lifetime_ps": 59, "percent_of_heat": 4.8}, {"branch": 3, "at": "q = (0, 1/7, 0)", "equivalent_wavevectors": 2, "frequency_cm-1": 43, "speed_km_per_s": 5.4, "lifetime_ps": 10, "percent_of_heat": 2.5}, {"branch": 1, "at": "q = (1/7, 0, 0)", "equivalent_wavevectors": 2, "frequency_cm-1": 24, "speed_km_per_s": 3.2, "lifetime_ps": 28, "percent_of_heat": 2.5}, {"branch": 2, "at": "q = (0, 1/7, 0)", "equivalent_wavevectors": 2, "frequency_cm-1": 25, "speed_km_per_s": 3.1, "lifetime_ps": 30, "percent_of_heat": 2.4}, {"branch": 2, "at": "q = (1/7, 1/7, 0)", "equivalent_wavevectors": 2, "frequency_cm-1": 33, "speed_km_per_s": 3.0, "lifetime_ps": 33, "percent_of_heat": 2.4}, {"branch": 3, "at": "q = (0, 0, 1/7)", "equivalent_wavevectors": 2, "frequency_cm-1": 38, "speed_km_per_s": 5.3, "lifetime_ps": 10, "percent_of_heat": 2.1}, {"branch": 2, "at": "q = (1/7, 0, 0)", "equivalent_wavevectors": 2, "frequency_cm-1": 25, "speed_km_per_s": 3.2, "lifetime_ps": 23, "percent_of_heat": 2.0}], "heat_capacity_weighted_anharmonic_linewidth_percent_of_frequency": 4.5, "cubic_forces_at_classical_thermal_displacements_percent_of_harmonic": 14, "four_phonon_percent_of_heat_carrying_phonons_scattering": 16, "tunnelling_percent_of_conductivity": 27}, "ground_state": {"method": "r²SCAN", "program": "dft", "energy_above_hull_meV_per_atom": 0, "magnetic_order": "ferrimagnetic", "kind_of_order_is_decided_in_this_method": false}, "notes_on_the_results": {"notes": ["The direction of the lowest principal value lies 41° from the normal to a and c.", "The forces are those of the ferrimagnetic state that was calculated, at 0 K. Its spins then have less symmetry than the crystal, so the fit averages the force constants over their domains, and misses the harmonic forces by 0.2%. Heat that the spins carry is left out, and so is their scattering of phonons. That scattering would lower the lattice's part, above all where the spins are disordered. In our test at 300 K, MnF₂, MnO and MnTe, and NiO and Fe₂O₃ with a U, came out at 0.7 to 1.4 times their measured conductivities, but Cr₂O₃ at 3.4 times.", "The conductivity would be 16% higher without four-phonon scattering, and unchanged in the relaxation-time approximation.", "Our own correction for the longest sound waves, which phono3py's mesh samples poorly, gives 14% of the conductivity.", "The grains' walls are taken to scatter every phonon. The conductivity in grains includes 0.65 W/(m K) of tunnelling, which was calculated again with the walls' scattering added to the modes' widths. The values by axis within one grain include tunnelling.", "Tunnelling isn't calculated again for the mean values without four-phonon scattering and with one isotope of each element, but is held at 0.65 W/(m K).", "By the fitted force constants, the lowest optical mode at Γ is 67 cm⁻¹, with 53% of its kinetic energy on Gd (30% on Gd2 and 13% on Gd1), 33% on Nb (22% on Nb2 and 11% on Nb1) and 14% on O; and the lowest mode of the waves that double the cell, at q = (1/2, 1/2, 1/2), is 41 cm⁻¹, with 51% of its kinetic energy on Gd (38% on Gd2) and 44% on O (21% on O3 and 15% on O2). A mode can be low because its atoms are heavy, so these shares needn't show which atom is held most loosely.", "At 300 K its phonons are strongly damped. Heat then also shifts their frequencies, which is left out, and can change the value by a third or more.", "A separate calculation of its harmonic spectrum, by frozen waves, found no imaginary mode at its own wavevectors.", "The remaining notes are on the crystal's structure and ground state.", "The magnetic order is undecided, since the lowest states are too close to rank with confidence. Its opposed Gd moments are equal, as in an antiferromagnet, and it counts as ferrimagnetic only because no symmetry relates their sites.", "The gap depends on the order: in r²SCAN and on the same k-points, another state, with a net moment of 7.0 μB per formula unit, has a gap that is 0.06 eV narrower."]}, "run_times": {"this_property": ["Drawing of randomly displaced supercells: 4 s on 4 vCPUs (Intel Xeon).", "r²SCAN single point, 146 runs (spin-polarised): from 14 s (66 atoms, 4 k-points) to 2.3 min (110 atoms, 4 k-points) on 16 vCPUs, summing to 1.7 h.", "PBEsol single point (22 atoms, 36 k-points, spin-polarised): 42 s on 4 vCPUs (AMD EPYC).", "PBEsol single point (22 atoms, 144 k-points, spin-polarised): 38 s on 16 vCPUs (AMD EPYC).", "PBEsol relaxation (22 atoms, 36 k-points, spin-polarised, 6 steps): 33 s on 16 vCPUs (AMD EPYC).", "PBEsol single point with band energies, 2 runs (22 atoms, 144 k-points, spin-polarised): 61 s (bands at 38 k-points) and 1.7 min (bands at 146 k-points) on 16 vCPUs (AMD EPYC).", "PBEsol DFPT permittivity and Born charges with their ground state (22 atoms, 60 k-points, 144-point k-mesh for the field's response in a reduced basis, spin-polarised): 6.5 min on 16 vCPUs (AMD EPYC).", "phono3py and FourPhonon, phonon Boltzmann transport with three-phonon scattering and randomly sampled four-phonon processes, after a fit of force constants to given forces (22 atoms, 343 three-phonon q-points): 18 min on 16 vCPUs (Intel Xeon).", "Together these used 35 vCPU-hours."]}}